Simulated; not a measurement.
{"formula": "Rb3Mn2GeCl9", "space_group": "P-3m1", "property": "magnetocrystalline anisotropy and orbital moments", "method": {"name": "r²SCAN with spin–orbit coupling, in the projected form, by second variation", "program": "dft", "known_error": "On insulators with first-row d³ or high-spin d⁵ ions in our tests, it missed the measured anisotropy by up to 0.35 meV per magnetic atom. On eight of those in the DFT code, second variation missed by up to 0.13 meV, which was half of that crystal's measured value, and gave the wrong sign for one with a tiny anisotropy. r²SCAN has no unique form for spins that can tilt. On 60 random magnets with small cells, in the DFT code but with older PAW data and coarser k-meshes, the spin–orbit part in its multicollinear form, which we trust less, differed from the projected form's by a median of 21%, and had the other sign for 6. In the projected form, second variation came within 10% of self-consistent runs for 56 of the 58 of those that had both."}, "notes": ["In the calculated order, spins are opposed in all of the Mn–Mn pairs at 5.04 Å and in none at 7.20 Å. The real crystal's pattern can be another.", "Spin–orbit coupling is added to the collinear state by second variation. In r²SCAN the spin moments within atomic spheres are Mn ±4.39 μB. This calculation leaves out the U, so its moments and gap differ from the ground state's. Without spin–orbit coupling, and on a rough k-mesh, the gap is about 3.0 eV.", "The anisotropy is for 0 K, and includes the dipolar energy. We haven't tested the orbital moments against measurements.", "The remaining notes are on the crystal's structure and ground state.", "In our tests on five chlorides and bromides, the gap in r²SCAN with a U was up to 1.5 eV too narrow.", "r²SCAN+U+rVV10 can choose the wrong magnetic order, or give one to a crystal that really has none."], "caution": "Some of these results are doubtful; see the notes after them.", "structure": {"cell": {"a": 7.197, "c": 8.822}, "sites": [["Rb", "1a", 0, 0, 0], ["Rb", "2d", "1/3", "2/3", 0.3335], ["Mn", "2d", "1/3", "2/3", 0.8384], ["Ge", "1b", 0, 0, 0.5], ["Cl", "3e", 0.5, 0, 0], ["Cl", "6i", 0.1702, 0.8298, 0.6719]], "relaxed_in": "r²SCAN+U+rVV10 (U = 1.7 eV on Mn)", "starting_structure": "a calculated one from the Alexandria database"}, "values": {"anisotropy_constant_MJ_per_m3": -0.0077, "anisotropy_energy_meV_per_magnetic_atom": -0.0095, "easy_plane_at_right_angles_to": "c", "direction_is_clear_of_the_known_error": false, "orbital_moments_μB": {"spins along c": {"Mn": 0.005}, "spins along a": {"Mn": 0.005}}}, "ground_state": {"method": "r²SCAN+U+rVV10", "program": "dft", "energy_above_hull_meV_per_atom": 22, "magnetic_order": "antiferromagnetic"}, "notes_on_the_results": {"notes": ["The spins come out lying in the plane at right angles to c. Along c they cost 0.0095 meV per magnetic atom more, so K = −0.0077 MJ/m³. K is less than semilocal functionals usually miss by in an insulator, so which direction is easier isn't settled.", "In meV per magnetic atom, the energy along a less that along c is made of +0.0008 from spin–orbit coupling in second variation and −0.0103 from the dipolar fields between the atoms (without a sample's shape). Half the change in each element's spin–orbit energy is Rb +0.0000, Mn +0.0004, Ge +0.0002, Cl +0.0002. That splits what two elements cause together equally between them, and would add up to the first part if second order were exact.", "Orbital moments are means over a site's atoms, projected on orthogonalised (Löwdin) atomic orbitals, in second variation, and positive where parallel to the atom's spin.", "The dipolar part is summed over the spin density of the run without spin–orbit coupling. It leaves out each atom's field on itself, taking an atom to be all the points that lie nearest to it. With touching spheres as the atoms, it would be −0.0102 meV per magnetic atom, in place of −0.0103.", "In its projected form, r²SCAN sees the spin density only along the direction that is being tested, so a tilt of the spins away from that direction has no exchange field.", "The finest k-mesh has 288 points, with a smearing of 0.05 eV. The directions are compared by their free energies at that smearing. The PAW data and the cutoff, of 528 eV, are the defaults of the DFT code."]}, "run_times": {"this_property": ["r²SCAN single point (15 atoms, 36 k-points, spin-polarised): 23 s on 4 vCPUs (Intel Xeon).", "NumPy and SciPy, dipolar sum over the spin density: 20 s on 4 vCPUs (Intel Xeon).", "r²SCAN single point with force-theorem magnetic anisotropy, continued from the converged state, 2 runs (15 atoms, 36 k-points, spin-polarised): 53 s and 2.3 min (288-point k-mesh for the non-self-consistent bands) on 4 vCPUs (Intel Xeon).", "Together these used 16 vCPU-minutes."]}}